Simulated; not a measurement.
{"material": "amorphous Zn₄₆Al₃₀In₁₇Hf₇ oxide", "family": "amorphous oxide semiconductors", "design": {"base": "Zn", "second": "Hf", "second_percent": 7, "third": "In", "third_percent": 17, "fourth": "Al", "fourth_percent": 30}, "nominal_atomic_percent": {"Al": 13.02, "Hf": 3.04, "In": 7.38, "O": 56.62, "Zn": 19.96}, "method": "One cell of this glass, which learned potentials quenched from the melt and DFT then relaxed. One cell's values scatter about the glass's. Springs kept the hot anions from pairing. So fast a quench leaves more disorder than a real glass has, and the composition may really crystallise or unmix. VASP then calculated the cells in r²SCAN+rVV10 at one k-point, without spin. A cell counts as relaxed if no force is over 0.15 eV/Å. A learned potential proposes how the ions follow a strain or a field, and directions in which it slides are pinned. That can leave one cell's modulus a fifth too high. The moduli are Voigt's averages, an upper bound. Neighbours are counted within 1.32 times the cation's usual distance to its three nearest anions, and their means are over the cations. The mean bond length averages each kind of bond's median. The formation energy is from the elements' crystals and molecules, whose runs had their own cutoff and k-meshes, with no correction. The electrons' responses are plain r²SCAN's. The spectrum is of independent electrons on a finer mesh, with the empty bands raised by HSE06's shift. Tauc's line is fitted where α is 30,000 to 200,000 per cm, and no gap is given where it ends well below the cells' lowest transitions. The index is at 633 nm, from ε∞ in a finite field, with that spectrum's dispersion.", "check_against_measurements": {"summary": "Against measurements on dense films and bulk glasses of oxides and oxynitrides, this method's mean error, and its root-mean-square error in a change, were: density 1% low and 5% (45 cases); Young's modulus 18% low and 21% (29 cases); index 1% high and 3% (34 cases); dielectric constant κ 3% low and 37% (76 cases); Tauc gap 13% low and 23% (31 cases, and 1 with no value). Over amorphous materials of all sorts, they were 1% high and 2% for 50 bond lengths, and 1% high and 13% for 53 coordination numbers. No formation energy or thermal conductivity was compared.", "properties": {"density": {"bar": "met", "least_change_taken_as_resolved": "12%"}, "Young's modulus": {"bar": "missed, with an error in a change of 21% (23% among films), against a bar of 11% and 64% for predicting no change", "least_change_taken_as_resolved": "26%"}, "refractive index": {"bar": "missed, with an error in a change of 4.1% among films, against a bar of 3.5% and 19% for predicting no change", "least_change_taken_as_resolved": "7%"}, "dielectric constant κ": {"bar": "missed, with an error in a change of 37% (45% among films), against a bar of 15% and 90% for predicting no change", "least_change_taken_as_resolved": "57%"}, "mean bond length": {"bar": "missed, with an error in a change of 2.7% among films, against a bar of 2% and 22% for predicting no change", "least_change_taken_as_resolved": "4%"}, "mean coordination number": {"bar": "missed, with an error in a change of 13% (15% among films), against a bar of 10% and 69% for predicting no change", "least_change_taken_as_resolved": "17%"}}}, "atoms_in_the_cell": {"Al": 12, "Hf": 3, "In": 8, "O": 55, "Zn": 19}, "density_g_per_cm3": 5.442, "youngs_modulus_gpa": 117.551, "mean_coordination": 4.619, "mean_bond_length_angstrom": 1.98, "formation_energy_ev_per_atom": -2.31, "static_dielectric_constant": 12.399, "refractive_index": 1.903, "bulk_modulus_gpa": 104.346, "shear_modulus_gpa": 44.79, "electronic_dielectric_constant": 3.506, "hse06_gap_between_levels_at_gamma_ev": 3.364, "failures": [], "structure_from_the_learned_potential": {"cubic_cell_side_angstrom": 10.62, "positions_angstrom": {"Al": [[2.14, 2.465, 1.266], [6.706, 10.358, 1.358], [5.271, 1.919, 7.918], [7.689, 3.034, 7.91], [6.041, 8.35, 9.45], [2.075, 9.461, 4.216], [9.794, 6.899, 5.326], [5.755, 10.61, 5.332], [9.148, 10.249, 5.078], [1.889, 7.481, 6.576], [10.024, 6.262, 1.241], [9.611, 9.073, 2.84]], "Hf": [[4.653, 5.309, 7.585], [4.64, 7.078, 4.759], [9.493, 1.59, 1.85]], "In": [[7.405, 3.72, 1.743], [3.234, 0.036, 9.784], [8.945, 9.099, 10.498], [7.38, 5.638, 9.962], [10.244, 3.845, 9.5], [7.359, 2.084, 4.402], [4.113, 8.168, 1.696], [10.25, 2.534, 6.486]], "O": [[3.162, 6.138, 1.413], [6.919, 9.761, 10.295], [1.251, 7.759, 8.193], [10.036, 8.008, 1.414], [8.41, 7.371, 9.576], [7.548, 0.124, 5.64], [0.824, 3.789, 7.718], [3.35, 3.941, 6.996], [9.205, 3.146, 0.582], [6.334, 3.916, 3.643], [3.499, 5.76, 9.309], [0.104, 5.834, 10.25], [0.479, 5.529, 2.424], [0.8, 3.345, 4.906], [8.286, 5.785, 1.399], [7.388, 1.35, 1.634], [5.645, 1.075, 3.995], [9.397, 2.151, 8.385], [9.549, 9.792, 8.52], [9.398, 8.517, 4.585], [6.919, 1.493, 8.35], [5.986, 6.008, 5.946], [2.556, 0.794, 0.959], [3.037, 8.048, 3.629], [1.561, 0.613, 8.585], [8.834, 2.996, 3.268], [10.354, 0.494, 5.989], [3.421, 2.823, 2.448], [0.915, 6.421, 5.551], [7.858, 9.112, 2.07], [9.13, 6.98, 6.913], [8.981, 5.662, 4.422], [2.794, 0.42, 4.058], [8.15, 3.155, 6.104], [5.129, 8.972, 5.315], [6.62, 8.922, 7.786], [0.732, 2.247, 2.308], [9.248, 0.222, 3.414], [1.723, 3.405, 10.448], [2.544, 8.79, 0.325], [10.177, 0.118, 0.56], [4.911, 0.656, 6.725], [5.705, 7.42, 0.392], [1.778, 9.092, 5.911], [5.885, 3.638, 7.71], [5.594, 7.042, 3.065], [4.299, 8.956, 9.018], [3.999, 1.855, 9.098], [6.008, 6.576, 8.619], [5.015, 10.082, 1.726], [3.417, 5.373, 4.365], [6.062, 4.345, 0.326], [3.565, 6.936, 6.664], [8.399, 4.496, 8.634], [0.763, 9.426, 3.064]], "Zn": [[10.388, 0.794, 9.316], [7.37, 4.929, 5.078], [1.307, 9.91, 1.307], [2.419, 2.834, 8.47], [7.775, 10.473, 7.961], [1.705, 1.926, 3.997], [2.789, 7.621, 9.391], [4.715, 9.311, 7.199], [1.89, 4.631, 5.96], [4.435, 4.056, 3.441], [4.138, 0.91, 2.697], [1.988, 5.34, 0.056], [10.089, 7.057, 8.584], [7.295, 7.208, 7.19], [4.669, 5.603, 0.34], [10.217, 4.336, 3.657], [0.702, 9.979, 7.326], [2.123, 6.202, 3.128], [7.104, 7.294, 1.952]]}}, "structure_relaxed_by_dft": {"cubic_cell_side_angstrom": 10.597, "positions_angstrom": {"Al": [[2.13, 2.467, 1.269], [6.686, 10.344, 1.343], [5.262, 1.926, 7.914], [7.682, 3.029, 7.897], [6.026, 8.328, 9.42], [2.071, 9.446, 4.209], [9.776, 6.887, 5.3], [5.734, 10.594, 5.319], [9.127, 10.236, 5.074], [1.881, 7.468, 6.564], [9.995, 6.247, 1.237], [9.575, 9.06, 2.833]], "Hf": [[4.638, 5.295, 7.577], [4.632, 7.063, 4.751], [9.478, 1.588, 1.844]], "In": [[7.373, 3.687, 1.731], [3.247, 0.038, 9.787], [8.923, 9.078, 10.463], [7.354, 5.619, 9.939], [10.231, 3.835, 9.487], [7.345, 2.085, 4.404], [4.105, 8.142, 1.69], [10.24, 2.54, 6.475]], "O": [[3.16, 6.125, 1.42], [6.901, 9.737, 10.261], [1.244, 7.742, 8.176], [10.005, 7.992, 1.411], [8.378, 7.356, 9.542], [7.527, 0.126, 5.637], [0.823, 3.803, 7.704], [3.361, 3.896, 6.978], [9.184, 3.147, 0.581], [6.322, 3.911, 3.634], [3.477, 5.73, 9.29], [0.1, 5.831, 10.223], [0.487, 5.514, 2.4], [0.811, 3.34, 4.902], [8.261, 5.762, 1.39], [7.369, 1.357, 1.611], [5.643, 1.068, 3.967], [9.381, 2.148, 8.367], [9.537, 9.769, 8.499], [9.368, 8.505, 4.582], [6.908, 1.492, 8.346], [5.973, 5.999, 5.935], [2.532, 0.794, 0.964], [3.026, 8.031, 3.617], [1.577, 0.617, 8.573], [8.813, 2.986, 3.26], [10.343, 0.504, 5.973], [3.413, 2.827, 2.442], [0.918, 6.422, 5.516], [7.832, 9.102, 2.067], [9.12, 6.948, 6.89], [8.97, 5.655, 4.391], [2.801, 0.418, 4.048], [8.139, 3.151, 6.093], [5.097, 8.962, 5.293], [6.6, 8.894, 7.757], [0.726, 2.256, 2.315], [9.215, 0.226, 3.407], [1.7, 3.392, 10.422], [2.542, 8.766, 0.327], [10.155, 0.113, 0.56], [4.897, 0.667, 6.715], [5.694, 7.399, 0.387], [1.79, 9.08, 5.906], [5.888, 3.639, 7.704], [5.584, 7.018, 3.057], [4.287, 8.939, 9.001], [4.009, 1.853, 9.114], [5.983, 6.553, 8.601], [4.99, 10.062, 1.688], [3.393, 5.364, 4.383], [6.038, 4.309, 0.314], [3.555, 6.922, 6.658], [8.392, 4.492, 8.617], [0.749, 9.408, 3.071]], "Zn": [[10.375, 0.797, 9.297], [7.361, 4.925, 5.063], [1.299, 9.874, 1.309], [2.414, 2.813, 8.449], [7.754, 10.447, 7.941], [1.715, 1.922, 4.003], [2.784, 7.599, 9.371], [4.682, 9.286, 7.179], [1.921, 4.625, 5.929], [4.425, 4.061, 3.439], [4.13, 0.915, 2.675], [1.977, 5.326, 0.073], [10.068, 7.011, 8.567], [7.287, 7.184, 7.171], [4.653, 5.565, 0.347], [10.207, 4.313, 3.635], [0.71, 9.956, 7.317], [2.104, 6.205, 3.135], [7.096, 7.274, 1.95]]}}, "run_times": ["melt and quench on the learned potential PET-MAD-S 1.6 (with VASP's single points, to correct its pressure), 6 runs (97 to 99 atoms): 2,785 to 5,234 s each on 16 vCPUs (AMD EPYC).", "r²SCAN+rVV10 relaxation in VASP, 6 runs (97 to 99 atoms): 451 to 3,749 s each on 16 vCPUs (AMD EPYC, Intel Xeon).", "r²SCAN response to a field in VASP, 4 runs (97 to 99 atoms): 1,046 to 1,882 s each on 16 vCPUs (AMD EPYC, Intel Xeon).", "r²SCAN+rVV10 force constants in VASP, 4 runs (97 to 99 atoms): 1,126 to 1,796 s each on 16 vCPUs (AMD EPYC, Intel Xeon).", "r²SCAN+rVV10 elastic constants in VASP, 6 runs (97 to 99 atoms): 1,496 to 4,586 s each on 16 vCPUs (AMD EPYC, Intel Xeon).", "HSE06 levels in VASP, 4 runs (97 to 99 atoms): 313 to 390 s each on 16 vCPUs (AMD EPYC, Intel Xeon).", "r²SCAN optical spectrum in VASP, 4 runs (97 to 99 atoms): 816 to 1,779 s each on 16 vCPUs (AMD EPYC, Intel Xeon)."]}